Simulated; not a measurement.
{"material": "amorphous Al₅₂Si₄₈ oxide", "family": "silicate glasses and oxynitrides", "design": {"base": "Si", "second": "Al", "second_percent": 52, "third": null, "third_percent": 0, "fourth": null, "fourth_percent": 0, "nitrogen": 0}, "nominal_atomic_percent": {"Al": 18.98, "O": 63.5, "Si": 17.52}, "method": "One cell of this glass, which learned potentials quenched from the melt and DFT then relaxed. One cell's values scatter about the glass's. Springs kept the hot anions from pairing. So fast a quench leaves more disorder than a real glass has, and the composition may really crystallise or unmix. VASP then calculated the cells in r²SCAN+rVV10 at one k-point, without spin. A cell counts as relaxed if no force is over 0.15 eV/Å. A learned potential proposes how the ions follow a strain or a field, and directions in which it slides are pinned. That can leave one cell's modulus a fifth too high. The moduli are Voigt's averages, an upper bound. Neighbours are counted within 1.32 times the cation's usual distance to its three nearest anions, and their means are over the cations. The mean bond length averages each kind of bond's median. The formation energy is from the elements' crystals and molecules, whose runs had their own cutoff and k-meshes, with no correction. The electrons' responses are plain r²SCAN's. The spectrum is of independent electrons on a finer mesh, with the empty bands raised by HSE06's shift. Tauc's line is fitted where α is 30,000 to 200,000 per cm, and no gap is given where it ends well below the cells' lowest transitions. The index is at 633 nm, from ε∞ in a finite field, with that spectrum's dispersion.", "check_against_measurements": {"summary": "Against measurements on dense films and bulk glasses of oxides and oxynitrides, this method's mean error, and its root-mean-square error in a change, were: density 1% low and 5% (45 cases); Young's modulus 18% low and 21% (29 cases); index 1% high and 3% (34 cases); dielectric constant κ 3% low and 37% (76 cases); Tauc gap 13% low and 23% (31 cases, and 1 with no value). Over amorphous materials of all sorts, they were 1% high and 2% for 50 bond lengths, and 1% high and 13% for 53 coordination numbers. No formation energy or thermal conductivity was compared.", "properties": {"density": {"bar": "met", "least_change_taken_as_resolved": "12%"}, "Young's modulus": {"bar": "missed, with an error in a change of 21% (23% among films), against a bar of 11% and 64% for predicting no change", "least_change_taken_as_resolved": "26%"}, "refractive index": {"bar": "missed, with an error in a change of 4.1% among films, against a bar of 3.5% and 19% for predicting no change", "least_change_taken_as_resolved": "7%"}, "dielectric constant κ": {"bar": "missed, with an error in a change of 37% (45% among films), against a bar of 15% and 90% for predicting no change", "least_change_taken_as_resolved": "57%"}, "Tauc gap": {"bar": "missed, with an error in a change of 23%, against a bar of 9% and 39% for predicting no change", "least_change_taken_as_resolved": "26%"}, "mean bond length": {"bar": "missed, with an error in a change of 2.7% among films, against a bar of 2% and 22% for predicting no change", "least_change_taken_as_resolved": "4%"}, "mean coordination number": {"bar": "missed, with an error in a change of 13% (15% among films), against a bar of 10% and 69% for predicting no change", "least_change_taken_as_resolved": "17%"}}}, "atoms_in_the_cell": {"Al": 18, "O": 61, "Si": 17}, "density_g_per_cm3": 2.583, "youngs_modulus_gpa": 94.225, "mean_coordination": 4.229, "mean_bond_length_angstrom": 1.717, "formation_energy_ev_per_atom": -3.047, "bulk_modulus_gpa": 64.961, "shear_modulus_gpa": 37.443, "failures": [], "structure_from_the_learned_potential": {"cubic_cell_side_angstrom": 10.786, "positions_angstrom": {"Al": [[9.661, 3.322, 9.332], [6.831, 8.963, 9.616], [7.624, 10.744, 4.067], [10.633, 0.308, 0.889], [7.676, 10.148, 1.048], [9.124, 0.527, 8.989], [6.318, 1.727, 7.671], [6.92, 3.106, 4.751], [2.109, 5.008, 2.823], [4.815, 1.057, 1.367], [0.45, 6.83, 7.911], [2.006, 4.271, 5.363], [2.148, 4.79, 10.069], [7.527, 9.979, 6.641], [0.954, 9.878, 8.736], [3.799, 7.161, 1.231], [6.444, 7.985, 2.244], [2.773, 7.68, 9.45]], "O": [[3.006, 5.506, 5.98], [3.586, 8.627, 10.752], [0.613, 1.83, 1.2], [7.193, 6.807, 3.29], [10.702, 10.776, 9.904], [5.61, 2.43, 9.053], [1.754, 5.545, 8.363], [4.872, 10.719, 2.676], [7.746, 0.568, 7.726], [0.683, 3.611, 9.841], [6.994, 7.078, 9.407], [2.465, 9.474, 2.826], [7.755, 4.646, 4.952], [8.917, 0.726, 1.364], [5.513, 6.643, 0.943], [4.305, 4.542, 7.936], [8.833, 10.081, 5.39], [7.555, 8.569, 7.671], [9.619, 3.92, 6.349], [1.463, 4.399, 1.304], [10.302, 1.411, 5.61], [7.906, 5.721, 0.555], [9.046, 4.986, 2.802], [6.381, 10.34, 5.309], [10.136, 2.049, 8.12], [9.554, 6.873, 8.361], [3.861, 0.522, 0.066], [6.561, 0.882, 0.808], [3.721, 7.176, 8.067], [4.731, 8.23, 2.665], [7.517, 3.222, 1.435], [3.976, 9.744, 4.938], [8.201, 10.069, 9.998], [1.281, 3.148, 6.432], [10.669, 10.188, 7.317], [3.418, 3.624, 10.139], [7.521, 9.601, 2.757], [7.031, 3.058, 6.619], [2.769, 6.349, 10.629], [5.427, 3.718, 4.186], [0.594, 10.043, 4.645], [7.495, 5.91, 6.994], [5.853, 4.746, 9.992], [5.362, 9.759, 9.197], [0.677, 7.056, 6.221], [6.776, 8.711, 0.63], [2.78, 3.641, 3.864], [9.403, 6.639, 4.774], [7.542, 1.665, 4.046], [8.576, 1.992, 10.024], [5.034, 0.788, 6.953], [2.685, 10.074, 8.852], [0.628, 7.717, 3.553], [3.037, 6.334, 2.513], [9.739, 3.888, 0.546], [8.479, 4.26, 8.529], [0.931, 5.256, 4.235], [4.211, 1.514, 4.654], [0.08, 9.801, 1.986], [4.323, 2.524, 2.1], [1.096, 8.108, 8.948]], "Si": [[10.379, 10.593, 5.762], [0.924, 9.272, 3.239], [7.865, 1.835, 0.707], [4.233, 2.817, 3.662], [10.566, 2.636, 6.628], [0.231, 6.697, 4.735], [8.007, 7.01, 8.034], [8.499, 4.514, 1.4], [6.49, 6.025, 10.624], [3.937, 10.056, 9.898], [4.002, 9.54, 3.301], [4.814, 0.249, 5.474], [3.293, 5.733, 7.516], [8.254, 5.848, 3.973], [4.764, 3.762, 9.297], [0.508, 3.297, 0.672], [8.109, 4.357, 6.904]]}}, "structure_relaxed_by_dft": {"cubic_cell_side_angstrom": 10.762, "positions_angstrom": {"Al": [[9.635, 3.316, 9.317], [6.825, 8.944, 9.584], [7.596, 10.714, 4.05], [10.609, 0.301, 0.879], [7.668, 10.113, 1.042], [9.104, 0.53, 8.967], [6.309, 1.719, 7.668], [6.896, 3.093, 4.748], [2.093, 5.013, 2.822], [4.809, 1.056, 1.362], [0.451, 6.815, 7.902], [2.004, 4.254, 5.352], [2.148, 4.783, 10.055], [7.501, 9.955, 6.624], [0.954, 9.859, 8.704], [3.788, 7.155, 1.225], [6.431, 7.965, 2.237], [2.772, 7.673, 9.425]], "O": [[3.016, 5.483, 5.959], [3.593, 8.616, 10.724], [0.62, 1.817, 1.2], [7.18, 6.785, 3.282], [10.684, 10.759, 9.871], [5.609, 2.407, 9.061], [1.757, 5.536, 8.343], [4.849, 10.701, 2.677], [7.729, 0.564, 7.709], [0.685, 3.605, 9.813], [6.972, 7.062, 9.384], [2.452, 9.452, 2.807], [7.748, 4.621, 4.943], [8.899, 0.727, 1.368], [5.495, 6.624, 0.949], [4.306, 4.518, 7.923], [8.8, 10.064, 5.368], [7.544, 8.552, 7.658], [9.613, 3.923, 6.342], [1.464, 4.397, 1.3], [10.273, 1.412, 5.588], [7.9, 5.722, 0.559], [9.05, 4.982, 2.801], [6.353, 10.312, 5.292], [10.106, 2.038, 8.105], [9.532, 6.848, 8.342], [3.848, 0.531, 0.063], [6.543, 0.872, 0.814], [3.729, 7.16, 8.051], [4.723, 8.21, 2.663], [7.498, 3.224, 1.441], [3.945, 9.724, 4.935], [8.191, 10.048, 9.979], [1.297, 3.129, 6.429], [10.645, 10.156, 7.29], [3.417, 3.617, 10.14], [7.5, 9.562, 2.748], [7.017, 3.04, 6.609], [2.77, 6.34, 10.602], [5.41, 3.724, 4.186], [0.589, 10.028, 4.615], [7.458, 5.895, 6.969], [5.857, 4.724, 9.976], [5.364, 9.751, 9.161], [0.689, 7.056, 6.216], [6.754, 8.685, 0.619], [2.769, 3.645, 3.843], [9.374, 6.62, 4.794], [7.5, 1.657, 4.021], [8.553, 1.989, 10.003], [5.017, 0.805, 6.936], [2.686, 10.044, 8.817], [0.603, 7.694, 3.542], [2.995, 6.357, 2.505], [9.723, 3.871, 0.546], [8.453, 4.257, 8.514], [0.924, 5.243, 4.24], [4.178, 1.521, 4.639], [0.066, 9.754, 1.956], [4.33, 2.531, 2.085], [1.094, 8.092, 8.938]], "Si": [[10.349, 10.568, 5.737], [0.911, 9.242, 3.217], [7.84, 1.834, 0.712], [4.219, 2.825, 3.646], [10.55, 2.627, 6.618], [0.227, 6.683, 4.738], [7.982, 6.985, 8.015], [8.491, 4.511, 1.401], [6.478, 6.013, 10.606], [3.939, 10.044, 9.864], [3.983, 9.512, 3.297], [4.79, 0.255, 5.459], [3.298, 5.716, 7.497], [8.24, 5.829, 3.972], [4.761, 3.743, 9.291], [0.518, 3.285, 0.67], [8.091, 4.348, 6.885]]}}, "run_times": ["melt and quench on the learned potential PET-MAD-S 1.6 (with VASP's single points, to correct its pressure), 6 runs (96 to 104 atoms): 4,679 to 5,391 s each on 4 vCPUs (AMD EPYC).", "r²SCAN+rVV10 relaxation in VASP, 6 runs (96 to 104 atoms): 183 to 563 s each on 16 vCPUs (AMD EPYC).", "r²SCAN response to a field in VASP, 4 runs (96 to 104 atoms): 742 to 1,303 s each on 16 vCPUs (AMD EPYC).", "r²SCAN+rVV10 force constants in VASP, 4 runs (96 to 104 atoms): 412 to 605 s each on 16 vCPUs (AMD EPYC, Intel Xeon).", "r²SCAN+rVV10 elastic constants in VASP, 6 runs (96 to 104 atoms): 475 to 1,056 s each on 16 vCPUs (AMD EPYC, Intel Xeon).", "HSE06 levels in VASP, 4 runs (96 to 104 atoms): 97 to 135 s each on 16 vCPUs (AMD EPYC).", "r²SCAN optical spectrum in VASP, 4 runs (96 to 104 atoms): 302 to 648 s each on 16 vCPUs (AMD EPYC, Intel Xeon).", "r²SCAN response to a field in VASP (again, by damped steps, as the Born charges had missed their sum rule) (104 atoms): 1,266 s on 16 vCPUs (Intel Xeon)."]}